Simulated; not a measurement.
{"material": "amorphous Hf₀.₈Ti₀.₂O₁.₂₂N₀.₅₂ on 4H-SiC", "family": "amorphous insulators on GaN and silicon carbide", "design": {"channel": "4H-SiC", "host": "Hf", "guest": "Ti", "share": 0.2, "nitrogen": 0.3}, "what": "one cell of amorphous Hf₀.₈Ti₀.₂O₁.₂₂N₀.₅₂", "formula": "Hf30Ti8N20O46", "method": "Quenched from the melt with the learned potential PET-MAD, which also gave the vibrations, and relaxed with its cell in r²SCAN (our DFT code). The gap with vibrations is from one snapshot, so its difference from the gap at rest is noisy. A gap is at Γ. It passes over one filled level for every 20 anions, and up to as many empty ones that are spread over fewer than ten atoms. The optical permittivity is from r²SCAN in VASP.", "check_against_measurements": {"summary": "Barriers for holes were compared with 18 photoemission values from three groups, mostly of simple oxides on GaN. A change of insulator within one group's values was 0.63 eV off, against 1.03 eV for predicting no change, but among the metal oxides alone it was hardly better than predicting no change. Barriers for electrons failed the same check (1.6 eV off, no better than no change), and oxynitrides, the interface's own dipole and the other properties are unchecked.", "properties": {"barrier for holes": {"bar": "missed, with an error in a change of 0.63 eV, where 0.5 was allowed and predicting no change gives 1.03", "least_change_taken_as_resolved": "0.65 eV"}}, "failed": {"barrier for electrons": "an error in a change of 1.63 eV, against a bar of 0.50 and 1.60 for predicting no change"}}, "known_limit": "Against 12 measured cases on GaN and SiC, ten of this method's conduction edges were within about 0.8 eV, as often high as low. MgO's was about 3 eV too low, and that of an oxide of Al and Ti 1.5 eV too high. So a change in the barrier for electrons between insulators was no better than predicting none.", "caveats": ["By our own rule, a cell is partly crystallised if its cations' strongest Bragg peak is over half a perfect crystal's. Glassy ones have 0.15 to 0.4 of it, and some lie between.", "The hybrid's gaps of these glasses can miss those of real films by about 2 eV either way. Silica's is 9.9 eV against a measured 8.9 (Afanas'ev and Stesmans, 2000), and MgO's barriers on GaN are 2.3 eV for holes and 0.1 for electrons, against a measured 1.2 and 2.8 (Supardan and colleagues, 2019)."], "quench_ps": 13.8, "partly_crystallised": false, "density_g_cm3": 8.491, "optical_permittivity_zz": 5.233, "gap_ev": {"r2scan": 3.159, "hse06": 4.04, "dielectric_dependent_pbe0": 4.3, "dielectric_dependent_pbe0_with_vibrations": 4.174}, "cations": {"Hf": {"anions_around": 6.3, "median_bond_angstrom": 2.14}, "Ti": {"anions_around": 4.875, "median_bond_angstrom": 1.933}}, "largest_force_left_ev_angstrom": 0.047, "structure_from_learned_potential": {"lattice_angstrom": [[11.078, 0.0, 0.0], [0.0, 11.078, 0.0], [0.0, 0.0, 11.078]], "sites_fractional": [["Hf", 0.7705, 0.1021, 0.4027], ["O", 0.9883, 0.8743, 0.2004], ["O", 0.8522, 0.6377, 0.6325], ["Hf", 0.8193, 0.8229, 0.5673], ["Ti", 0.0293, 0.2163, 0.3118], ["N", 0.5741, 0.6046, 0.044], ["N", 0.7246, 0.5546, 0.2641], ["Ti", 0.2681, 0.4147, 0.4758], ["N", 0.9113, 0.2539, 0.4241], ["O", 0.6994, 0.1081, 0.823], ["O", 0.1685, 0.0559, 0.9766], ["O", 0.2447, 0.3539, 0.6307], ["O", 0.5094, 0.3715, 0.1637], ["N", 0.6784, 0.9066, 0.6997], ["Hf", 0.2468, 0.7514, 0.6508], ["Hf", 0.9894, 0.4155, 0.0135], ["Ti", 0.2931, 0.1887, 0.3676], ["O", 0.505, 0.7273, 0.268], ["Hf", 0.4481, 0.6654, 0.9257], ["Hf", 0.3032, 0.0743, 0.1141], ["O", 0.2756, 0.2493, 0.0855], ["Hf", 0.7562, 0.6065, 0.0523], ["Hf", 0.338, 0.1903, 0.6897], ["O", 0.7925, 0.4245, 0.0169], ["N", 0.1496, 0.0877, 0.3368], ["O", 0.2026, 0.5685, 0.4535], ["O", 0.3755, 0.4959, 0.9052], ["Hf", 0.5603, 0.2081, 0.1857], ["N", 0.4075, 0.8417, 0.5607], ["O", 0.9409, 0.5726, 0.1029], ["O", 0.9401, 0.0738, 0.7598], ["O", 0.3437, 0.7381, 0.0438], ["Hf", 0.5235, 0.542, 0.2118], ["Hf", 0.3157, 0.7523, 0.2155], ["N", 0.9027, 0.9883, 0.5113], ["Ti", 0.759, 0.5531, 0.751], ["N", 0.9818, 0.527, 0.3415], ["N", 0.928, 0.9851, 0.9893], ["Hf", 0.8247, 0.9566, 0.8373], ["Hf", 0.0173, 0.6092, 0.5086], ["O", 0.5025, 0.3054, 0.6461], ["Hf", 0.8434, 0.4071, 0.314], ["Hf", 0.8085, 0.9536, 0.1305], ["Hf", 0.0827, 0.8998, 0.038], ["Ti", 0.6814, 0.5849, 0.4283], ["O", 0.3804, 0.6757, 0.7392], ["Hf", 0.5408, 0.7617, 0.6707], ["N", 0.1369, 0.3365, 0.891], ["N", 0.1536, 0.8819, 0.5124], ["Hf", 0.0196, 0.9395, 0.3764], ["Hf", 0.0971, 0.429, 0.7283], ["Hf", 0.0598, 0.1634, 0.8684], ["Hf", 0.1561, 0.5056, 0.2564], ["N", 0.7487, 0.4401, 0.4923], ["O", 0.9962, 0.2774, 0.7157], ["O", 0.0706, 0.7439, 0.9602], ["O", 0.3646, 0.2792, 0.8418], ["N", 0.6494, 0.7479, 0.4995], ["N", 0.9312, 0.759, 0.422], ["O", 0.3744, 0.8957, 0.3296], ["O", 0.7033, 0.1516, 0.0788], ["O", 0.3357, 0.1077, 0.5172], ["N", 0.9263, 0.8437, 0.7243], ["O", 0.5811, 0.3235, 0.926], ["N", 0.1761, 0.3347, 0.3591], ["O", 0.7627, 0.3826, 0.7562], ["O", 0.9768, 0.508, 0.8479], ["Hf", 0.5037, 0.4073, 0.7998], ["N", 0.1159, 0.6221, 0.6807], ["O", 0.5033, 0.8287, 0.8495], ["Ti", 0.6257, 0.0598, 0.6487], ["O", 0.3362, 0.5622, 0.2387], ["O", 0.4007, 0.326, 0.4321], ["O", 0.478, 0.0674, 0.7334], ["O", 0.1614, 0.4634, 0.0819], ["O", 0.1667, 0.8601, 0.7605], ["O", 0.2284, 0.9107, 0.1522], ["O", 0.697, 0.921, 0.9799], ["O", 0.1789, 0.1062, 0.722], ["O", 0.6083, 0.0169, 0.4883], ["O", 0.8061, 0.6594, 0.8788], ["O", 0.7178, 0.1947, 0.5739], ["Hf", 0.8612, 0.3147, 0.6012], ["Hf", 0.9435, 0.6927, 0.2433], ["O", 0.5362, 0.5088, 0.4136], ["N", 0.6634, 0.2452, 0.3331], ["O", 0.137, 0.6917, 0.2383], ["N", 0.404, 0.1353, 0.2604], ["Hf", 0.0553, 0.9685, 0.6596], ["O", 0.9017, 0.0709, 0.2705], ["Hf", 0.5551, 0.993, 0.8971], ["Hf", 0.7453, 0.2613, 0.9384], ["Ti", 0.2736, 0.3672, 0.977], ["Hf", 0.5575, 0.863, 0.3795], ["N", 0.5955, 0.5822, 0.746], ["O", 0.4591, 0.0587, 0.0294], ["O", 0.7995, 0.7668, 0.1414], ["O", 0.9277, 0.246, 0.9602], ["Hf", 0.9958, 0.6923, 0.8113], ["O", 0.9694, 0.3253, 0.1928], ["O", 0.6847, 0.9622, 0.2818], ["Ti", 0.3074, 0.9444, 0.4736], ["Hf", 0.586, 0.3356, 0.4784], ["O", 0.989, 0.446, 0.5775]]}, "structure_after_r2scan": {"lattice_angstrom": [[10.857, -0.076, 0.288], [-0.076, 11.09, 0.395], [0.288, 0.395, 10.992]], "sites_fractional": [["Hf", 0.7836, 0.1064, 0.3921], ["O", 0.9619, 0.8809, 0.1937], ["O", 0.8322, 0.6305, 0.6115], ["Hf", 0.8187, 0.8256, 0.5566], ["Ti", 0.0475, 0.2197, 0.3217], ["N", 0.576, 0.6075, 0.0513], ["N", 0.7312, 0.57, 0.2783], ["Ti", 0.2783, 0.4437, 0.4616], ["N", 0.9252, 0.253, 0.4367], ["O", 0.69, 0.1095, 0.8145], ["O", 0.1709, 0.0537, 0.9892], ["O", 0.2442, 0.3699, 0.6267], ["O", 0.5073, 0.3908, 0.1909], ["N", 0.6718, 0.9102, 0.6892], ["Hf", 0.2455, 0.7381, 0.6204], ["Hf", 0.9928, 0.399, 0.0166], ["Ti", 0.3173, 0.2144, 0.3598], ["O", 0.4937, 0.7347, 0.2759], ["Hf", 0.4459, 0.6537, 0.933], ["Hf", 0.2998, 0.0641, 0.1482], ["O", 0.2712, 0.2412, 0.1039], ["Hf", 0.7607, 0.599, 0.0467], ["Hf", 0.3311, 0.203, 0.6854], ["O", 0.7939, 0.4121, 0.013], ["N", 0.1816, 0.0986, 0.334], ["O", 0.2145, 0.6069, 0.4742], ["O", 0.3904, 0.4795, 0.9101], ["Hf", 0.5792, 0.2354, 0.1682], ["N", 0.4126, 0.8513, 0.5389], ["O", 0.935, 0.5479, 0.1241], ["O", 0.9359, 0.0798, 0.7337], ["O", 0.343, 0.733, 0.0569], ["Hf", 0.5235, 0.5568, 0.2325], ["Hf", 0.3056, 0.7529, 0.2266], ["N", 0.9114, 0.9882, 0.4967], ["Ti", 0.7507, 0.5543, 0.7535], ["N", 0.9834, 0.5278, 0.3533], ["N", 0.9313, 0.9821, 0.9627], ["Hf", 0.8152, 0.9566, 0.8171], ["Hf", 0.0138, 0.608, 0.5099], ["O", 0.508, 0.3067, 0.6488], ["Hf", 0.8472, 0.409, 0.3122], ["Hf", 0.7932, 0.9514, 0.1079], ["Hf", 0.0805, 0.8963, 0.0406], ["Ti", 0.6905, 0.5863, 0.4467], ["O", 0.3705, 0.676, 0.7299], ["Hf", 0.5306, 0.7652, 0.6667], ["N", 0.1359, 0.3173, 0.8905], ["N", 0.1603, 0.8874, 0.496], ["Hf", 0.0303, 0.9406, 0.3554], ["Hf", 0.0866, 0.4287, 0.7357], ["Hf", 0.0461, 0.1442, 0.8768], ["Hf", 0.1408, 0.5015, 0.2336], ["N", 0.7531, 0.4296, 0.4984], ["O", 0.9393, 0.2929, 0.7717], ["O", 0.0758, 0.7438, 0.9666], ["O", 0.373, 0.265, 0.8466], ["N", 0.6467, 0.7518, 0.4983], ["N", 0.9382, 0.7617, 0.4164], ["O", 0.3764, 0.9182, 0.3034], ["O", 0.7124, 0.1276, 0.0752], ["O", 0.341, 0.1209, 0.5165], ["N", 0.919, 0.8404, 0.7127], ["O", 0.5822, 0.2957, 0.9667], ["N", 0.1863, 0.3532, 0.3649], ["O", 0.721, 0.3816, 0.7696], ["O", 0.9889, 0.5155, 0.867], ["Hf", 0.5226, 0.3852, 0.8141], ["N", 0.1042, 0.6166, 0.6813], ["O", 0.4935, 0.8201, 0.8479], ["Ti", 0.6108, 0.0584, 0.637], ["O", 0.3249, 0.5576, 0.2658], ["O", 0.4077, 0.338, 0.4358], ["O", 0.4624, 0.0627, 0.7317], ["O", 0.1708, 0.4638, 0.0606], ["O", 0.1558, 0.8416, 0.7402], ["O", 0.1954, 0.9056, 0.1843], ["O", 0.6886, 0.9127, 0.9669], ["O", 0.1704, 0.1083, 0.7217], ["O", 0.6079, 0.0251, 0.4727], ["O", 0.8089, 0.6566, 0.8709], ["O", 0.7124, 0.1916, 0.5632], ["Hf", 0.8574, 0.3029, 0.606], ["Hf", 0.9277, 0.6909, 0.2438], ["O", 0.539, 0.5173, 0.4338], ["N", 0.6927, 0.263, 0.3162], ["O", 0.1244, 0.686, 0.221], ["N", 0.4327, 0.149, 0.2579], ["Hf", 0.0575, 0.9681, 0.6452], ["O", 0.9378, 0.0926, 0.2695], ["Hf", 0.5365, 0.9851, 0.8946], ["Hf", 0.7623, 0.2523, 0.9253], ["Ti", 0.274, 0.3485, 0.9747], ["Hf", 0.5563, 0.8682, 0.3768], ["N", 0.5901, 0.5864, 0.7574], ["O", 0.438, 0.021, 0.0359], ["O", 0.8012, 0.7585, 0.1169], ["O", 0.9308, 0.2256, 0.9991], ["Hf", 0.0078, 0.7023, 0.8153], ["O", 0.9995, 0.3391, 0.2054], ["O", 0.7105, 0.9559, 0.2834], ["Ti", 0.3101, 0.9657, 0.454], ["Hf", 0.5925, 0.3309, 0.4735], ["O", 0.9881, 0.4348, 0.5863]]}, "run_times": ["r²SCAN and HSE06 on the channel's crystal in our DFT code (8 atoms): 8 s on 16 vCPUs (Intel Xeon).", "melt, quench and vibrations of the glass with PET-MAD, 6 runs (104 atoms): 1,511 to 1,883 s each on 4 vCPUs (AMD EPYC).", "r²SCAN relaxation of the glass in our DFT code, 6 runs (104 atoms): 272 to 624 s each on 16 vCPUs (AMD EPYC, Intel Xeon).", "levels of the glass in our DFT code, once with HSE06 and twice with dielectric-dependent PBE0, 6 runs (104 atoms): 432 to 703 s each on 16 vCPUs (AMD EPYC, Intel Xeon).", "melt and quench of the insulator on the channel with PET-MAD, 10 runs (277 atoms): 632 to 1,526 s each on 16 vCPUs (AMD EPYC, Intel Xeon).", "r²SCAN relaxation of the stack in our DFT code, 10 runs (373 atoms): 254 to 580 s each on 16 vCPUs (AMD EPYC, Intel Xeon)."]}